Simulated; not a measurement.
{"formula": "MgIn2SnAs4", "space_group": "I-42m", "property": "point defect", "of": {"defect": "Sn vacancy"}, "method": {"name": "r²SCAN+rVV10 supercell at one k-point, searched from several starting structures in PBEsol, corrected for its size, and set against HSE06's band edges", "program": "VASP 6.6.1, with our DFT code for the band edges and the permittivity, and pydefect 0.10.1 for the correction", "known_error": "This sort of defect wasn't checked systematically, but donors' levels deeper than 0.1 eV were 0.4 eV from measured ones on average, and anion vacancies' 0.6 eV; formation energies were 0.5 eV off for Schottky and Frenkel pairs, nearly all in halides, and a like calculation of neutral oxygen vacancies was 0.8 eV off."}, "notes": ["Charges from +2 to −4 were calculated, in a supercell of 48 atoms whose images lie 11.3 Å apart. There, at one mean-value k-point, away from Γ, VASP relaxed 44 defect structures with PBEsol, and then, with r²SCAN+rVV10, the best at each charge that the defect held. A relaxation stops, often at its first step in the second functional, once it is predicted to gain under 4 meV more in the first or 8 meV in the second, and that gain is counted. One that runs out of steps may have up to 50 meV left. The size correction (after Kumagai and Oba) uses a static permittivity of 13.5 to 13.7 by axis.", "At a charge of −2 or above, the vacancy's holes can bond the anions around it in many ways. So further starting structures brought those anions together, or moved one towards the empty site. The most promising new structures, if any, were also relaxed in r²SCAN+rVV10, and count where it finds them clearly lower. A still lower one isn't ruled out."], "caution": "Some of these results are doubtful; see the notes after them.", "structure": {"cell": {"a": 6.075, "c": 12.02}, "sites": [["Mg", "2a", 0, 0, 0], ["In", "4d", 0, 0.5, 0.25], ["Sn", "2b", 0, 0, 0.5], ["As", "8i", 0.2493, 0.2493, 0.1229]], "relaxed_in": "r²SCAN+rVV10", "starting_structure": "a calculated one, made by putting other elements into a structure from the Materials Project or the Crystallography Open Database and relaxing it with the learned potential PET-OMat"}, "values": {"host_band_gap_eV": 0.92, "stable_charges": [2, 0], "transition_levels": [{"charges": "+2/0", "above_valence_band_eV": 0.39, "below_conduction_band_eV": 0.53}], "formation_energy_with_fermi_level_at_valence_band_top_eV": {"+2": 1.58, "+1": 2.18, "0": 2.36, "-1": 3.64, "-2": 5.07}, "formation_energy_with_fermi_level_in_mid_gap_eV": 2.36, "growth_for_these_energies": {"favours_the_defect": "most", "chemical_potentials_from_elements_at_0_K_eV": {"Sn": -0.22}, "in_equilibrium_with": ["solid InAs from the Materials Project", "solid Mg₃As₂ from the Materials Project", "solid MgAs₄ from the Materials Project"]}, "opposite_growth": {"chemical_potentials_from_elements_at_0_K_eV": {"Sn": 0.0}, "in_equilibrium_with": ["elemental Sn"], "adds_to_formation_energy_eV": 0.22}, "capture_of_a_carrier": {"charge_before": 1, "captures": "hole", "zero_phonon_line_eV": 0.6, "relaxation_energy_eV": 0.56, "mean_phonon_energy_meV": 10, "huang_rhys_factor": 53.2, "classical_barrier_to_nonradiative_capture_eV": 0.0, "emission_peak_if_radiative_eV": null, "emission_width_at_300_K_eV": null}}, "ground_state": {"method": "r²SCAN+rVV10", "program": "our DFT code", "energy_above_hull_meV_per_atom": 0, "magnetic_order": "none"}, "notes_on_the_results": {"notes": ["Aligned by the mean electrostatic potential, HSE06's valence-band top lies 0.16 eV below r²SCAN+rVV10's, and its conduction-band bottom 0.13 eV above r²SCAN+rVV10's, whose gap is 0.63 eV with the supercell's settings. These values leave out spin–orbit coupling, which narrows the ground state's gap by 0.10 eV. Unless it is said below, a deep level stays put while those edges move, so its depth changes by that edge's shift.", "The level (+2/0) takes more than one electron at once (negative U), and there the charge +1 lies 0.21 eV higher. No negative state was found to be stable in the gap (though the crossing (0/−1) lies only 0.37 eV inside the conduction band).", "At a charge of 0, one As atom nearby moves 2.6 Å, into the empty site, and then has 3 As at 2.49 Å. At a charge of +2, one As atom nearby moves 2.5 Å, into the empty site, and then has 3 As at 2.48 Å.", "At a charge of +1 the defect can capture a hole from the valence-band top, which frees 0.60 eV. The atoms then move, by 8.1 amu^½ Å in mass-weighted distance, and give 0.56 eV to phonons, so the emission peaks at 0.04 eV. Of that relaxation, 0.04 eV is the correction for the cell's size, mostly for the ions' polarisation beyond it. The motion and its forces are only those within the cell. By the forces that set off that motion, the phonons' mean energy is 10 meV, and so the Huang–Rhys factor is 53. That makes the band 0.18 eV wide at half its height in the cold, and 0.40 eV at 300 K. The two states' parabolas cross 0.00 eV up, which is the classical barrier to capture without light. Any error in HSE06's gap passes into these energies. This capture is at the level (+2/+1), 0.60 eV above the valence-band top and 0.32 eV below the conduction-band bottom. That isn't among the levels above, since the state at a charge of +1 misses being stable by 0.21 eV where it comes nearest. In that state, with one unpaired electron and 52% of the atoms' spin on two In and one As, one As atom nearby moves 2.5 Å, into the empty site, and then has 3 As at 2.49 Å. Stiff modes rule the phonons' mean energy, so the Huang–Rhys factor is a lower bound. By these energies so much of what the capture frees goes to phonons that it would hardly give light, so its peak and width are only for information. In our tests in GaN, this method's emission peaks were 0.15 to 0.9 eV too low.", "With the Fermi level at the valence-band top, the formation energy is 6.21 eV at a charge of −3 and 7.70 eV at −4. By these runs those charges are never stable, and in a larger cell the defect may not keep them.", "At a charge of 0 and +2 it has in effect become As on Sn's site beside a vacancy of As. No barrier to that change was calculated, so a plain vacancy may persist, with other levels. Only the nearest neighbours are listed, so longer bonds may be left out.", "The remaining notes are on the crystal's structure and ground state.", "At its size, the gap in r²SCAN+rVV10 is typically 20 to 40% too narrow, by our tests, and can be under half the real one."]}, "run_times": {"this_property": ["Our DFT code, r²SCAN single point, 2 runs (8 atoms): 7 s (75 k-points) and 7 s (200 k-points) on 4 vCPUs.", "Our DFT code, r²SCAN single point with band energies, 3 runs (8 atoms): from 8 s (5×5×5 k-mesh, bands at 3 k-points) to 20 s (5×5×5 k-mesh, bands at 70 k-points) on 4 vCPUs, summing to 36 s.", "Our DFT code, HSE06 single point (8 atoms, 75 k-points): 20 s on 16 vCPUs (AMD EPYC).", "Our DFT code, r²SCAN DFPT Γ-point phonons, permittivity and Born charges with their ground state (8 atoms, 200 k-points, further k-points of its own for the field's response): 6 s on one H100 GPU.", "pydefect, finite-size charge corrections, 42 runs: 2 to 4 s each on 4 vCPUs, summing to 1.7 min.", "Its runs, timed or not, include those on the perfect crystal, and any on an element, but not those behind its hull of competing phases."]}}